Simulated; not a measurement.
{"formula": "Cs2Np2(PO4)F7", "space_group": "P2_1/c", "property": "magnetic ground state among collinear orders", "method": {"name": "r²SCAN", "program": "dft", "known_error": "On compounds of Ce, Yb and the actinides in our tests, it told rightly whether a magnet has a net moment or is an antiferromagnet in 29 of 41, and gave moments to 30 of 43 that have no magnetic order."}, "notes": ["The moments are spins alone, and a site's is that within a sphere whose radius is about 0.4 of its atom's shortest bond.", "A label such as Np1 counts that element's sites, in the structure's order.", "The values with spin–orbit coupling rest on a further run, with no atom moved and the spins started along c. All the others leave it out. A small change in an actinide's spin doesn't show that the coupling matters little.", "A partly filled 5f shell has several states in r²SCAN, and a calculation can end in one that is up to 0.1 eV per atom above the lowest, with another gap and another ranking of the magnetic orders.", "The moments on neptunium are the spins alone, without the orbital moment, which opposes the spin and is usually as large or larger. The real moments on neptunium, and their order, may be quite different, or they may vanish.", "r²SCAN puts the filled 5f levels of neptunium too high and the empty ones too low, so the real gap may be much wider than r²SCAN's, as it was by 1.5 to 2 eV in our tests of three dioxides.", "With spin–orbit coupling a gap in r²SCAN is usually too narrow, so it needn't be nearer the real one than the gap without."], "caution": "Some of these results are doubtful; see the notes after them.", "values": {"magnetic_order": "ferromagnetic", "kind_of_order_is_decided_in_this_method": false, "net_moment_μB_per_formula_unit": 6.0, "magnetisation_T": 0.27, "site_moments_μB": {"Np1": 2.55, "Np2": 2.62}, "with_spin_orbit": {"sizes_of_spin_moments_μB": {"Np": 2.46}, "net_spin_moment_μB_per_formula_unit": 5.74}, "without_it_on_the_same_k_points": {"sizes_of_spin_moments_μB": {"Np": 2.59}, "net_spin_moment_μB_per_formula_unit": 6.0}, "list_of_orders": [{"order": "parallel spins", "energy_meV_per_magnetic_atom": 0}, {"order": "spins opposed in none of the Np2–Np2 pairs at 3.92 Å, none of the Np1–Np2 pairs at 3.94 Å, all of the Np1–Np1 pairs at 3.94 Å, none of the Np1–Np2 pairs at 4.60 Å and none at 6.30 Å", "energy_meV_per_magnetic_atom": 0.1}, {"order": "spins opposed in all of the Np2–Np2 pairs at 3.92 Å, none of the Np1–Np2 pairs at 3.94 Å, all of the Np1–Np1 pairs at 3.94 Å, all of the Np1–Np2 pairs at 4.60 Å and all at 6.30 Å", "energy_meV_per_magnetic_atom": 0.1}]}, "structure": {"cell": {"a": 8.888, "b": 16.344, "c": 7.822, "beta": 112.12}, "sites": [["Cs", "4e", 0.0278, 0.1686, 0.4098], ["Cs", "4e", 0.3527, 0.0065, 0.7385], ["Np", "4e", 0.1466, 0.5798, 0.6713], ["Np", "4e", 0.4564, 0.74, 0.9906], ["P", "4e", 0.2732, 0.1268, 0.1217], ["O", "4e", 0.0951, 0.1464, 1.0021], ["O", "4e", 0.293, 0.0346, 0.1662], ["O", "4e", 0.3263, 0.1729, 0.3076], ["O", "4e", 0.3807, 0.1512, 0.0149], ["F", "4e", 0.0497, 0.5263, 0.3751], ["F", "4e", 0.0988, 0.5495, 0.9141], ["F", "4e", 0.1729, 0.7048, 0.8159], ["F", "4e", 0.2852, 0.649, 0.5213], ["F", "4e", 0.3472, 0.6945, 0.1994], ["F", "4e", 0.3945, 0.6003, 0.9112], ["F", "4e", 0.4293, 0.1951, 0.7009]], "relaxed_in": "r²SCAN", "starting_structure": "a calculated one from the Materials Project"}, "ground_state": {"method": "r²SCAN", "program": "dft", "energy_above_hull_meV_per_atom": 0}, "notes_on_the_results": {"notes": ["By their coarse meshes of k-points, the list's energies can be several meV off.", "The lowest orders that were compared lie within 1 meV per magnetic atom of each other, so in this method the crystal would order only below about 10 K, if at all, unless other pairs of spins couple more strongly.", "The magnetic order is undecided, since the lowest states are too close to rank with confidence. One of them has opposed spins and no net moment, and the values are for another. The pairs that F bridges at over 140° are Np–F–Np at 4.60 Å (153°).", "This is the lowest state found from 50 collinear starts. The list's distances and energies, per Np, are from rougher runs with fewer k-points, on the structure relaxed from parallel spins. The gap depends on the order: in r²SCAN and on the same k-points, another state, with opposed spins and no net moment, has a gap that is 0.13 eV wider. The list leaves out further states, from +0.1 up.", "The ground state's band edges weren't searched for again with spin–orbit coupling, so its gap with that may be too wide."]}}